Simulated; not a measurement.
{"material": "amorphous Co₄₉Fe₃₃Nb₁₈", "nominal_atomic_percent": {"Co": 49.0, "Fe": 33.0, "Nb": 18.0}, "how_its_cells_were_made": "The learned potential PET-OMat-S 1.0 cooled 4 melts of about 100 atoms (starting temperature 1700 to 1900 K) at 14 to 120 K/ps, with its pressure corrected to DFT's, to 45% of their starting temperature, and then to 300 K in a few ps. VASP, in r²SCAN at one k-point, with collinear spin from a ferromagnetic start, then relaxed each glass's atoms and volume at 0 K. So fast a quench leaves more disorder than a real glass has, and the composition may really crystallise or unmix.", "cell": "Number 2 of 4. One cell's values scatter about the glass's.", "atoms_in_the_cell": {"Co": 50, "Fe": 34, "Nb": 18}, "structure": {"method": "A learned potential's quench, relaxed in r²SCAN by VASP.", "cubic_cell_side_angstrom": 10.853, "positions_angstrom": {"Co": [[6.22, 6.32, 2.79], [6.06, 3.96, 4.07], [2.62, 10.3, 10.5], [4.37, 5.72, 4.25], [9.7, 2.83, 6.87], [9.28, 2.6, 0.55], [6.27, 0.07, 7.53], [4.31, 10.56, 8.9], [10.61, 9.47, 7.03], [6.48, 10.71, 9.89], [3.73, 5.69, 1.85], [0.12, 7.18, 0.95], [6.12, 1.72, 5.09], [5.9, 4.31, 10.15], [2.37, 4.82, 5.0], [7.88, 7.11, 7.77], [1.74, 8.26, 7.18], [7.17, 4.84, 7.59], [1.65, 5.27, 0.64], [9.36, 0.17, 2.34], [4.93, 9.24, 0.14], [10.49, 7.16, 7.68], [4.19, 7.87, 2.7], [7.0, 9.03, 6.21], [1.01, 9.82, 1.35], [3.8, 10.23, 1.94], [2.77, 1.04, 3.58], [8.35, 0.33, 0.3], [2.0, 10.61, 8.0], [10.0, 5.03, 10.64], [7.38, 8.68, 10.76], [5.18, 7.15, 6.62], [9.14, 7.95, 5.93], [0.68, 6.44, 5.69], [2.79, 3.39, 6.8], [9.57, 9.26, 0.54], [8.0, 3.61, 9.47], [1.78, 4.0, 9.19], [10.32, 0.59, 8.24], [9.63, 1.66, 4.41], [0.59, 8.67, 4.92], [5.64, 8.2, 4.49], [0.18, 0.54, 5.96], [0.6, 4.46, 7.08], [2.28, 9.27, 3.32], [9.43, 9.92, 4.7], [7.59, 6.04, 9.86], [4.31, 9.46, 6.75], [3.47, 5.71, 10.05], [9.51, 5.16, 8.4]], "Fe": [[4.02, 2.87, 4.67], [0.96, 3.08, 0.38], [7.82, 4.55, 0.94], [4.9, 1.86, 2.52], [5.57, 4.18, 1.89], [8.22, 5.01, 3.39], [1.15, 2.03, 7.54], [8.22, 1.37, 9.03], [6.66, 2.27, 0.39], [9.29, 5.46, 6.15], [7.94, 8.33, 3.83], [4.52, 0.82, 0.23], [10.4, 4.71, 2.01], [4.29, 3.81, 8.51], [0.62, 0.07, 3.64], [9.85, 6.71, 3.97], [6.32, 8.7, 2.12], [9.46, 7.3, 9.84], [1.05, 6.34, 9.43], [7.34, 10.74, 3.84], [6.7, 2.6, 7.33], [5.48, 1.9, 9.19], [5.37, 6.07, 8.56], [2.28, 10.34, 5.63], [2.68, 1.71, 9.47], [7.93, 3.47, 5.41], [1.47, 2.26, 5.05], [2.31, 1.22, 1.32], [6.46, 0.12, 1.6], [0.07, 2.14, 2.46], [5.16, 4.37, 6.28], [6.08, 8.5, 8.63], [10.37, 3.0, 9.2], [10.36, 8.75, 2.75]], "Nb": [[10.62, 4.07, 4.46], [7.83, 2.39, 2.76], [1.49, 6.53, 3.1], [2.62, 7.81, 0.71], [2.34, 3.68, 2.71], [8.62, 9.49, 8.55], [3.11, 7.73, 5.15], [5.53, 6.76, 0.33], [2.87, 5.85, 7.36], [3.49, 8.16, 8.94], [0.03, 0.7, 10.61], [4.76, 10.53, 4.35], [4.07, 1.33, 6.9], [3.76, 3.37, 0.26], [0.64, 8.95, 9.56], [8.31, 0.67, 6.32], [7.05, 6.22, 5.3], [8.49, 6.98, 1.53]]}}, "density": {"method": "The volume that VASP's r²SCAN gave after the learned potential's quench.", "known_error": "Against 31 measured amorphous metals it was 3% high on average, and its root-mean-square error in a change was 9%.", "g_per_cm3": 8.47}}